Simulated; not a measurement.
{"formula": "LiCuCrF6", "space_group": "C2/c", "property": "band gap", "method": {"name": "HSE06, without phonons or spin–orbit coupling", "program": "dft", "known_error": "In our tests on 44 magnetic insulators of 3d metals, HSE06 missed the measured gap, mostly an edge of absorption, by 0.7 eV on average, and was usually too wide."}, "notes": ["The least direct gap is taken within one spin.", "HSE06's band edges were sought on its k-mesh, at points where the ground state's bands lie at or near their edges, and where its own levels pointed to a narrower gap. So a place that symmetry doesn't fix is usually taken from those bands, and is only rough.", "Excitations within a partly filled d shell can absorb light far below this gap.", "Coordinates of k are in the reciprocal axes of the conventional cell.", "The remaining notes are on the crystal's structure and ground state.", "r²SCAN+U can choose the wrong magnetic order, or give one to a crystal that really has none."], "caution": "The crystal's structure or ground state is in some doubt; see the notes after the results.", "structure": {"cell": {"a": 4.851, "b": 8.791, "c": 8.88, "beta": 91.27}, "sites": [["Li", "4e", 0, 0.3223, 0.25], ["Cu", "4a", 0, 0, 0], ["Cr", "4e", 0, 0.6539, 0.25], ["F", "8f", 0.1732, 0.4951, 0.3698], ["F", "8f", 0.1739, 0.1925, 0.8638], ["F", "8f", 0.1793, 0.1523, 0.3737]], "relaxed_in": "r²SCAN+U (U = 1 eV on Cr)", "starting_structure": "a calculated one from the Alexandria database"}, "values": {"band_gap_eV": 3.8, "gap_type": "indirect", "valence_top_at": "near k = (0.27, 0, −0.33)", "conduction_bottom_at": "Γ", "least_direct_gap_eV": 3.87, "least_direct_gap_at": "Γ", "sizes_of_the_largest_moments_within_atomic_spheres_μB": {"Cr": 2.39, "Cu": 0.84}}, "ground_state": {"method": "r²SCAN+U", "program": "dft", "energy_above_hull_meV_per_atom": 15, "band_gap_eV": 0.92, "magnetic_order": "ferrimagnetic", "kind_of_order_is_decided_in_this_method": false}, "notes_on_the_results": {"notes": ["Both edges belong to the majority spin.", "The remaining notes are on the crystal's structure and ground state.", "The crystal's relaxation began in space group P-31c with 18 atoms in the primitive cell, and didn't keep that symmetry.", "The magnetic order is undecided, since the lowest states are too close to rank with confidence.", "The gap depends on the order: in r²SCAN+U and on the same k-points, another state, with opposed spins and no net moment, has a gap that is 0.18 eV wider."]}, "run_times": {"this_property": ["HSE06 single point with band energies (18 atoms, 45 k-points, bands at 7 k-points, spin-polarised): 68 s on 16 vCPUs (Intel Xeon)."]}}